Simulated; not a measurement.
{"material": "amorphous SiO₂/largely crystalline HfO₂ with an oxide layer of 75% Nb and 25% Dy", "family": "dipole layers between amorphous silica and largely crystalline hafnia", "design": {"dopant": "Dy", "codopant": "Nb", "share": 75}, "added_cations_1e14_per_cm2": {"Dy": 1.81, "Nb": 5.44}, "method": "Learned potentials made this structure. NEP89 quenched the two films, and PET-MAD relaxed them, and then, with every mass set to 25 u, melted the middle of the stack at 5000 K, held it at 3200 K for 4.5 ps, cooled it to 1400 K in 9 ps and then to 100 K, and relaxed it. r²SCAN in our DFT code at 500 eV (PAW, Γ point, dipole correction) then relaxed it for up to 12 steps, towards 0.12 eV/Å. Atoms tagged 0 stayed where the potentials put them, and those tagged 2 moved as one body. The undoped stacks' and crystalline oxides' values were calculated beforehand in our DFT code, with the same PAW files. A threshold shift is the vacuum step of a blank, which is the same stack with a layer of HfO₂, less this stack's. The learned potential is poor for open 4f shells, so it melted Y in place of Dy, and only the DFT relaxation tells the two apart. There Dy is trivalent, with its 4f electrons held in the core, so their levels are left out of the gap.", "check_against_measurements": "This method missed its check: for six elements, differences between mean shifts were 0.32 V off, where 0.25 was allowed and predicting no change gives 0.44. That supports a large change's direction, and not its size. The other quantities are unchecked. Measured with Dy alone, in other stacks: about −0.25 V from a 1 nm cap, of which an unknown share reached the interface (Van Elshocht et al., Journal of Vacuum Science and Technology B 27, 209, 2009). No measured shift was compared for Nb.", "limits": "There is no silicon channel, gate metal or fixed charge, and the layer was put at the interface by hand. The potentials have no explicit long-range electrostatics. PET-MAD's energies favour large dipoles more than r²SCAN's do, so it probably exaggerates differences between layers. The slab's free faces can set its gap. The melt's height is fixed by an assumed volume for each oxide, which the added thickness mostly repeats.", "note": "This is one small glass. Its step scatters from glass to glass by 0.6 to 1.2 V, depending on the layer, so only the mean of many is a prediction. A state's shares are as our DFT code divides it among the atoms, and another division would give other shares.", "caution": "Some of these results are doubtful; see the notes after them.", "zero_of_the_shifts": "The blank only adds HfO₂ to HfO₂, which should shift nothing, yet its vacuum step lies 0.26 ± 0.05 V from that of the stack with no layer, for an unknown cause. So the zero of these shifts is unsure by about that much, and those from the blank were mostly more negative than the measured ones. This layer's mean shift is negative from the blank and positive from the stack with no layer, so the calculation doesn't show which way it moves a threshold.", "threshold_shift_of_all_cells_V": {"mean": -0.151, "standard_error": 0.07, "cells": 128, "mean_from_the_stack_with_no_layer": 0.113}, "r2SCAN": {"vacuum_step_hafnia_less_silica_eV": -0.988, "slab_gap_eV": 3.516, "highest_filled_state_shares": {"O": 0.94, "Si": 0.0, "Hf": 0.04, "Nb": 0.02, "Dy": 0.0}, "lowest_empty_state_shares": {"O": 0.31, "Si": 0.01, "Hf": 0.02, "Nb": 0.66, "Dy": 0.01}, "threshold_shift_V": -0.707, "largest_force_left_eV_per_angstrom": 0.101, "dopants": {"Dy": {"effective_coordination_number": 4.45, "oxygen_bond_angstrom": 2.223, "share_of_its_oxygens_on_Si": 0.22, "share_of_its_oxygens_on_Hf": 0.33}, "Nb": {"effective_coordination_number": 4.63, "oxygen_bond_angstrom": 1.917, "share_of_its_oxygens_on_Si": 0.21, "share_of_its_oxygens_on_Hf": 0.38}}, "Si_O_Si_bridges": 45, "oxygens_on_one_Si": 6, "O_O_bonds": 0}, "structure_from_the_learned_potentials": {"cell_angstrom": [10.5, 10.5, 30.0], "elements": "O O O O O Si Si O O O O O O O Si O O Si O O O Si Si Si Si O O Si O O O Si O Si O O O O O O O Si O O O Si O Si O O Si Si O O Si O Si O O Si Si O O O Si O Si O O Si O Si O O O O Hf Hf O Hf Hf O O O O O O O O Hf O O Hf Hf O Hf O Hf Hf O O O Hf O Hf Hf O Hf O Hf O O O O Hf O Hf Hf O Hf O Hf O Hf O O O O O O O O O O O O O O O Hf Hf Hf O O Nb O O O O Nb O O Nb O Nb O O Nb O O O Dy O O Dy Nb O O O O", "tags": "00010000110000011110000101110100111110010010011010111110110100111001111021121221221111122221212221111121122211212212122211121112221211222121211211111111111111111111111111", "positions_angstrom": [[8.595, 2.858, 5.397], [7.49, 2.323, 7.708], [4.572, 2.184, 7.992], [7.535, 6.664, 13.783], [8.938, 7.068, 8.649], [7.246, 3.088, 6.298], [4.482, 1.883, 6.403], [7.182, 4.684, 6.581], [7.54, 3.255, 11.72], [4.703, 8.946, 10.215], [0.291, 10.341, 8.062], [3.583, 8.041, 5.946], [9.866, 8.601, 6.356], [5.073, 6.066, 6.51], [10.054, 2.414, 6.0], [9.85, 4.577, 11.9], [0.689, 6.764, 12.07], [4.339, 1.869, 9.632], [3.493, 2.88, 10.595], [5.875, 2.416, 5.719], [7.478, 7.368, 6.547], [3.532, 6.531, 6.55], [8.811, 2.454, 8.63], [6.958, 8.149, 13.684], [6.568, 6.095, 7.084], [8.836, 3.776, 9.532], [3.381, 0.587, 9.864], [3.265, 3.451, 12.105], [2.935, 6.519, 8.07], [3.472, 5.368, 10.111], [10.207, 0.818, 5.662], [3.209, 9.513, 6.533], [1.839, 4.253, 12.085], [8.859, 10.074, 11.989], [9.999, 0.284, 12.902], [3.201, 7.05, 12.203], [9.043, 1.173, 9.525], [2.65, 5.409, 5.736], [6.499, 6.269, 8.705], [5.803, 1.769, 10.339], [4.184, 0.282, 6.158], [2.167, 3.931, 6.277], [0.946, 5.428, 9.826], [8.343, 9.506, 8.174], [10.048, 2.59, 7.61], [7.683, 6.83, 9.66], [5.846, 1.907, 13.081], [9.527, 10.202, 9.072], [8.014, 5.817, 10.844], [0.786, 3.398, 5.573], [4.121, 5.927, 11.477], [1.891, 7.998, 12.014], [9.602, 9.546, 10.592], [2.101, 8.746, 10.558], [0.76, 5.225, 11.421], [2.064, 4.099, 7.911], [3.281, 9.497, 9.713], [3.624, 7.066, 16.061], [1.741, 9.798, 5.938], [8.504, 4.299, 11.01], [8.673, 8.107, 7.38], [3.147, 9.31, 8.135], [2.591, 2.74, 20.614], [5.84, 8.681, 12.613], [5.788, 8.193, 11.089], [3.262, 2.797, 5.872], [2.335, 5.307, 8.982], [7.223, 8.232, 10.341], [7.631, 0.562, 11.698], [6.675, 1.863, 11.727], [5.509, 6.607, 11.141], [0.245, 10.005, 6.472], [3.979, 2.754, 24.536], [5.095, 2.807, 20.963], [5.004, 4.358, 18.862], [1.537, 2.753, 24.596], [9.056, 1.047, 20.476], [2.687, 4.502, 24.171], [9.187, 8.002, 22.582], [1.01, 9.614, 19.144], [0.098, 6.252, 23.072], [9.228, 9.757, 24.532], [5.097, 6.32, 20.753], [2.255, 7.915, 18.864], [0.574, 5.8, 17.165], [5.074, 9.742, 20.899], [10.475, 0.999, 19.048], [9.227, 2.757, 24.535], [6.786, 2.754, 24.589], [2.686, 1.002, 24.17], [6.466, 1.005, 22.771], [7.821, 2.74, 20.825], [7.933, 4.504, 24.163], [3.648, 4.532, 20.447], [1.537, 9.751, 24.595], [0.1, 2.754, 23.066], [9.189, 1.01, 22.578], [1.149, 2.706, 19.166], [3.756, 0.99, 20.432], [7.87, 6.222, 20.764], [10.249, 4.277, 18.914], [10.232, 7.997, 19.002], [2.686, 8.001, 24.172], [1.69, 0.599, 14.976], [1.05, 6.273, 19.117], [5.348, 6.255, 23.062], [6.462, 4.505, 22.772], [7.933, 8.003, 24.164], [4.868, 8.464, 18.651], [6.401, 2.796, 19.407], [3.939, 1.005, 22.584], [7.528, 4.493, 18.966], [6.786, 6.255, 24.588], [3.979, 9.757, 24.542], [8.88, 8.024, 20.482], [3.938, 8.008, 22.585], [3.671, 8.057, 20.368], [7.936, 1.005, 24.162], [1.215, 1.003, 22.78], [0.102, 9.752, 23.065], [10.373, 6.161, 20.853], [8.976, 4.49, 20.498], [2.586, 6.255, 20.666], [5.349, 2.754, 23.063], [9.98, 4.675, 14.966], [7.841, 9.882, 20.58], [10.384, 2.764, 20.932], [1.213, 4.505, 22.785], [1.539, 6.252, 24.603], [3.982, 6.255, 24.539], [10.314, 9.742, 20.933], [6.787, 9.755, 24.59], [2.411, 4.583, 18.751], [2.543, 1.12, 18.618], [9.184, 4.51, 22.58], [3.935, 4.508, 22.582], [9.228, 6.254, 24.544], [5.214, 1.105, 19.037], [1.214, 7.998, 22.783], [6.418, 9.857, 19.127], [5.348, 9.755, 23.066], [6.447, 6.188, 19.231], [7.737, 1.285, 18.74], [6.464, 8.005, 22.773], [0.24, 9.979, 14.475], [10.281, 8.289, 14.993], [1.099, 2.868, 17.008], [5.716, 6.421, 17.304], [6.18, 8.434, 15.101], [4.889, 2.561, 14.684], [3.364, 2.517, 13.398], [7.386, 7.965, 19.044], [4.985, 8.111, 16.565], [8.747, 2.888, 16.883], [2.599, 0.57, 16.662], [1.18, 9.924, 17.164], [1.515, 9.015, 13.155], [10.256, 4.12, 16.699], [3.949, 9.836, 16.489], [4.381, 4.621, 12.368], [6.497, 1.806, 15.65], [3.974, 5.009, 16.939], [6.92, 10.032, 17.174], [8.327, 8.913, 13.043], [9.62, 6.515, 13.927], [7.913, 1.11, 16.62], [2.546, 9.809, 20.534], [9.257, 0.364, 15.577], [5.024, 4.283, 15.156], [3.753, 2.156, 16.151]]}, "structure_after_r2SCAN": {"cell_angstrom": [10.5, 10.5, 30.0], "elements": "O O O O O Si Si O O O O O O O Si O O Si O O O Si Si Si Si O O Si O O O Si O Si O O O O O O O Si O O O Si O Si O O Si Si O O Si O Si O O Si Si O O O Si O Si O O Si O Si O O O O Hf Hf O Hf Hf O O O O O O O O Hf O O Hf Hf O Hf O Hf Hf O O O Hf O Hf Hf O Hf O Hf O O O O Hf O Hf Hf O Hf O Hf O Hf O O O O O O O O O O O O O O O Hf Hf Hf O O Nb O O O O Nb O O Nb O Nb O O Nb O O O Dy O O Dy Nb O O O O", "tags": "00010000110000011110000101110100111110010010011010111110110100111001111021121221221111122221212221111121122211212212122211121112221211222121211211111111111111111111111111", "positions_angstrom": [[8.595, 2.858, 5.397], [7.49, 2.323, 7.708], [4.572, 2.184, 7.992], [7.671, 6.622, 13.748], [8.938, 7.068, 8.649], [7.246, 3.088, 6.298], [4.482, 1.883, 6.403], [7.182, 4.684, 6.581], [7.587, 3.211, 11.696], [4.745, 8.931, 10.208], [0.291, 10.341, 8.062], [3.583, 8.041, 5.946], [9.866, 8.601, 6.356], [5.073, 6.066, 6.51], [10.054, 2.414, 6.0], [9.906, 4.531, 11.88], [0.772, 6.733, 12.073], [4.422, 1.833, 9.631], [3.63, 2.844, 10.629], [5.875, 2.416, 5.719], [7.478, 7.368, 6.547], [3.532, 6.531, 6.55], [8.811, 2.454, 8.63], [7.115, 8.11, 13.617], [6.568, 6.095, 7.084], [8.853, 3.78, 9.518], [3.438, 0.571, 9.872], [3.364, 3.436, 12.121], [2.935, 6.519, 8.07], [3.514, 5.32, 10.073], [10.207, 0.818, 5.662], [3.209, 9.513, 6.533], [1.92, 4.217, 12.071], [9.034, 10.035, 11.993], [10.227, 0.169, 12.881], [3.289, 6.996, 12.168], [9.032, 1.168, 9.519], [2.65, 5.409, 5.736], [6.499, 6.269, 8.705], [5.922, 1.664, 10.266], [4.184, 0.282, 6.158], [2.167, 3.931, 6.277], [0.97, 5.425, 9.845], [8.343, 9.506, 8.174], [10.048, 2.59, 7.61], [7.695, 6.808, 9.661], [5.889, 1.763, 12.967], [9.527, 10.202, 9.072], [8.046, 5.795, 10.843], [0.786, 3.398, 5.573], [4.197, 5.89, 11.417], [1.992, 7.947, 12.001], [9.695, 9.527, 10.557], [2.153, 8.714, 10.555], [0.818, 5.183, 11.44], [2.064, 4.099, 7.911], [3.32, 9.485, 9.711], [3.9, 7.051, 15.965], [1.741, 9.798, 5.938], [8.548, 4.282, 11.011], [8.673, 8.107, 7.38], [3.147, 9.31, 8.135], [3.043, 2.805, 20.394], [5.952, 8.647, 12.598], [5.842, 8.185, 11.071], [3.262, 2.797, 5.872], [2.335, 5.307, 8.982], [7.271, 8.226, 10.321], [7.809, 0.538, 11.736], [6.786, 1.781, 11.659], [5.57, 6.598, 11.094], [0.245, 10.005, 6.472], [4.448, 2.838, 24.333], [5.544, 2.894, 20.77], [5.417, 4.414, 18.673], [2.007, 2.838, 24.394], [9.478, 1.13, 20.289], [3.156, 4.587, 23.968], [9.656, 8.087, 22.379], [1.446, 9.724, 18.958], [0.568, 6.336, 22.869], [9.697, 9.842, 24.329], [5.533, 6.392, 20.56], [2.683, 8.02, 18.668], [0.94, 5.855, 16.983], [5.525, 9.82, 20.697], [10.858, 1.083, 18.845], [9.696, 2.841, 24.332], [7.255, 2.839, 24.386], [3.155, 1.087, 23.967], [6.936, 1.089, 22.568], [8.263, 2.829, 20.634], [8.402, 4.588, 23.96], [4.079, 4.606, 20.254], [2.006, 9.835, 24.392], [0.569, 2.839, 22.863], [9.659, 1.095, 22.376], [1.565, 2.77, 18.982], [4.186, 1.052, 20.241], [8.305, 6.312, 20.572], [10.64, 4.304, 18.707], [10.66, 8.094, 18.792], [3.155, 8.086, 23.969], [2.085, 0.64, 14.762], [1.475, 6.38, 18.89], [5.817, 6.339, 22.859], [6.932, 4.589, 22.57], [8.403, 8.088, 23.961], [5.282, 8.526, 18.484], [6.829, 2.882, 19.223], [4.408, 1.089, 22.382], [7.945, 4.588, 18.789], [7.256, 6.34, 24.385], [4.449, 9.841, 24.339], [9.323, 8.104, 20.279], [4.407, 8.093, 22.382], [4.088, 8.131, 20.2], [8.405, 1.089, 23.959], [1.684, 1.088, 22.578], [0.571, 9.836, 22.862], [10.816, 6.239, 20.626], [9.406, 4.578, 20.304], [3.021, 6.335, 20.457], [5.818, 2.839, 22.86], [10.287, 4.741, 14.834], [8.288, 9.954, 20.398], [10.84, 2.846, 20.735], [1.682, 4.59, 22.582], [2.008, 6.336, 24.4], [4.451, 6.339, 24.336], [10.77, 9.826, 20.726], [7.256, 9.84, 24.387], [2.814, 4.65, 18.562], [2.884, 1.085, 18.466], [9.653, 4.595, 22.377], [4.404, 4.593, 22.379], [9.697, 6.338, 24.341], [5.618, 1.19, 18.841], [1.684, 8.083, 22.58], [6.852, 9.935, 18.955], [5.817, 9.84, 22.864], [6.871, 6.28, 19.039], [8.129, 1.338, 18.588], [6.933, 8.09, 22.57], [0.535, 9.997, 14.495], [10.431, 8.357, 15.025], [1.473, 2.89, 16.82], [6.067, 6.461, 17.134], [6.446, 8.496, 15.051], [5.158, 2.583, 14.587], [3.502, 2.569, 13.448], [7.819, 8.05, 18.847], [5.234, 8.132, 16.468], [9.081, 2.978, 16.755], [2.916, 0.648, 16.457], [1.462, 10.01, 16.918], [1.711, 8.927, 13.193], [10.624, 4.157, 16.545], [4.252, 9.889, 16.342], [4.48, 4.612, 12.328], [6.812, 1.886, 15.503], [4.361, 5.0, 16.767], [7.32, 10.12, 16.998], [8.483, 8.833, 12.971], [9.778, 6.618, 13.938], [8.244, 1.21, 16.47], [2.983, 9.874, 20.382], [9.612, 0.503, 15.442], [5.397, 4.31, 14.964], [4.076, 2.28, 16.122]]}, "notes_on_the_results": {"known_limit": "Where our DFT code holds a lanthanide's 4f shell in the core, it uses pslibrary's PAW files with an added f projector. That projector was set by agreement with VASP, so a repeat in VASP isn't wholly independent. "}, "run_times": ["melt and quench of 2 cells with the learned potential PET-MAD, 64 runs (170 atoms): 2,602 to 6,623 s each on 4 vCPUs (AMD EPYC, Intel Xeon).", "r²SCAN relaxation in our DFT code, 128 runs (170 atoms): 112 to 731 s each on 16 vCPUs (AMD EPYC, Intel Xeon).", "HSE06 single point in our DFT code, 4 runs (170 atoms): 587 to 910 s each on 16 vCPUs (AMD EPYC, Intel Xeon)."]}